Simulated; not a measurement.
{"formula": "MgZnO2", "space_group": "Pmc2_1", "property": "a dopant's or impurity's charge states, levels and formation energy", "of": {"defect": "C on Zn's site"}, "series": ["Guests on Zn's site in MgZnO2 (Pmc2_1)", "C on Zn's site in different crystals"], "results": {"r²SCAN": {"method": {"name": "r²SCAN supercell at one k-point, searched from several starting structures in PBEsol, corrected for its size, and set against HSE06's band edges, with the energies of the states that are stable or nearly so from a larger supercell of 160 atoms", "program": "VASP 6.6.1 for the supercells and the alignment of the band edges, and our DFT code for the host's permittivities, gap in HSE06 and competing phases, with our own scripts for the search, the relaxations and the size correction", "known_error": "As it's run here, against 16 measured levels of s and p elements on a site (12 in Si or Ge), this method was 0.09 eV off on average, or 7% of the gap (34% at worst), where guessing mid-gap is 31% off. That passed our mark. It gave no value for 2 more. The tests of the method as it's run here weren't blind: the calculation, and our rules for which values count, were refined after results on those cases had been seen, though nothing was fitted to them. Formation energies were checked only for 8 interstitial 3d metals in Si, and were 0.43 eV (16%) from measured ones on average, and mostly too low.", "formation_energies": "They are VASP's, all lowered by 0.16 eV, which is our DFT code's difference from it on single points at a charge of +2, each with its own elements. That is because VASP's PAW files here are lighter."}, "values": {"host_band_gap_in_HSE06_eV": 3.87, "stable_charges": [2, 0], "further_charges_may_be_stable": true, "transition_levels": [{"charges": "+2/0", "above_valence_band_eV": 3.33, "below_conduction_band_eV": 0.53}], "formation_energy_with_fermi_level_at_valence_band_top_eV": {"+2": -1.5, "0": 5.17}, "formation_energy_with_fermi_level_in_mid_gap_eV": 2.37, "growth_for_these_energies": {"favours_the_defect": "most", "chemical_potentials_from_elements_at_0_K_eV": {"C": 0.0, "Zn": -0.74}, "in_equilibrium_with": ["the phases into which the crystal would decompose, in its place", "elemental C", "solid ZnO from the Materials Project", "solid MgCO₃ from the Materials Project", "solid MgO from the Materials Project"]}}, "bader_charges": {"method": "Bader's partition of r²SCAN's density in our DFT code, on VASP's structures and spins, in units of e. They are usually much smaller than formal charges.", "by_the_cell's_charge": {"+2": {"guest": 1.91, "atom_that_it_replaces": 1.27, "nearest_neighbours": [{"element": "O", "count": 4, "mean_charge": -1.32, "in_the_perfect_crystal": -1.5}]}, "0": {"guest": 1.2, "atom_that_it_replaces": 1.27, "nearest_neighbours": [{"element": "O", "count": 2, "mean_charge": -1.38, "in_the_perfect_crystal": -1.5}]}}}, "second_code": {"method": "Our DFT code repeated the stable states in r²SCAN as single points on VASP's structures and spins, with its own PAW files and its own energies of the elements. It then searched each for a lower electronic state, with the spin free and the atoms held. The structures, the band edges, any change in a larger supercell and any hydrogen-like estimate are taken from the first calculation, so those aren't checked.", "formation_energy_from_the_elements_in_mid_gap": {"VASP_eV": 3.27, "dft_eV": 3.11, "difference_as_percent": -4.8}, "search_by_charge": {"+2": "It found no state more than 0.05 eV lower.", "0": "It found no state more than 0.05 eV lower."}}}, "HSE06": {"method": {"name": "HSE06 supercell at one k-point, with the atoms relaxed from where r²SCAN left them after a search in PBEsol, and also from where the other hybrid did, and corrected for its size, with r²SCAN's changes of energy in a larger supercell of 160 atoms", "program": "Our DFT code, after the semilocal runs in VASP 6.6.1, with our own scripts for the search, the relaxations and the size correction", "known_error": "As it's run here, against 18 measured levels of s and p elements on a site (13 in Si or Ge), this method was 0.08 eV off on average, or 9% of the gap (36% at worst), and mostly too high, where guessing mid-gap is 32% off. That passed our mark. The tests of the method as it's run here weren't blind: the calculation, and our rules for which values count, were refined after results on those cases had been seen, though nothing was fitted to them."}, "values": {"host_band_gap_eV": 3.87, "stable_charges": null, "transition_levels": [{"charges": "+2/0", "above_valence_band_eV": null, "below_conduction_band_eV": null}]}}, "DD-RSH-CAM": {"method": {"name": "DD-RSH-CAM supercell at one k-point, with the atoms relaxed from where r²SCAN left them after a search in PBEsol, and also from where the other hybrid did, and corrected for its size, with r²SCAN's changes of energy in a larger supercell of 160 atoms", "program": "Our DFT code, after the semilocal runs in VASP 6.6.1, with our own scripts for the search, the relaxations and the size correction", "known_error": "As it's run here, against 16 measured levels of s and p elements on a site (13 in Si or Ge), this method was 0.10 eV off on average, or 10% of the gap (42% at worst), and mostly too high, where guessing mid-gap is 31% off. That passed our mark. It gave no value for 2 more. The tests of the method as it's run here weren't blind: the calculation, and our rules for which values count, were refined after results on those cases had been seen, though nothing was fitted to them."}, "values": {"host_band_gap_eV": 5.73, "stable_charges": null, "transition_levels": [{"charges": "+2/0", "above_valence_band_eV": null, "below_conduction_band_eV": null}]}}}, "agreement": "This defect has settled charges or levels only in r²SCAN, so no other functional confirms them.", "formation_energy_from_the_elements_in_mid_gap": {"about": "The guest comes from its element at 0 K, and any atom that it replaces returns to its own, so no compound limits their chemical potentials. The Fermi level is in the middle of HSE06's gap, and each method has its own lowest charge there. The elements have r²SCAN's structures and magnetic orders in each method, but for weak moments and moves worth under 0.05 eV, and any change that r²SCAN found in a larger supercell is added in each. Unless it's noted otherwise, the r²SCAN and rev-vdW-DF2 values are VASP's, shifted by our DFT code's difference from it on single points in r²SCAN. The HSE06 value comes from the same code and supercells as its levels, with no dispersion forces. The rev-vdW-DF2 value comes from single points in VASP on r²SCAN's structures and spins, at each charge within 0.5 eV of the lowest in r²SCAN. HSE06's and rev-vdW-DF2's formation energies haven't been checked against measurements.", "r²SCAN": {"program": "VASP, shifted towards our DFT code", "charge": 2, "energy_eV": 3.11}, "HSE06": {"program": "our DFT code", "charge": 2, "energy_eV": 2.73, "by_charge_with_fermi_level_at_valence_band_top_eV": {"+2": -1.14}}, "rev-vdW-DF2": {"program": "VASP, shifted towards our DFT code", "charge": 2, "energy_eV": 2.49}, "agreement": {"on_the_sign": "they agree", "spread_eV": 0.62, "spread_as_percent_of_the_mean_size": 22}}, "explaining_quantities": {"about": "These are for the first supercell, and the charges that came out stable, except those whose energy is only an estimate. Each functional relaxes from the last one's structure, and stops once it's predicted to gain under 8 meV more (16 in r²SCAN, after its first step), so distances may be a few hundredths of an Å off its own minimum, or still the last one's. One k-point can split bonds that should be equal, by as much as 6% for a soft centre in a narrow gap, and so a splitting of that size doesn't show a real distortion. A guest's move off its site may be false too. Orbitals are Kohn–Sham ones at the supercell's one k-point, which misses the band edges, and count from that functional's own valence-band top with no correction for the cell's charge, so they aren't transition levels. The nearest atoms needn't all be bonded.", "host_band_edges_on_r²SCAN's_structure_with_the_mean_potentials_aligned": {"r²SCAN": {"valence_band_top_eV": 0.0, "conduction_band_bottom_eV": 2.66}, "HSE06": {"valence_band_top_eV": -0.92, "conduction_band_bottom_eV": 2.95}}, "host_static_permittivity_in_r²SCAN_principal_values": [6.5, 6.9, 7.7], "r²SCAN": {"moments_and_shares": "within VASP's atomic spheres", "nearest_atoms_of_the_replaced_atom_Å": {"O": [1.97, 1.98, 1.98, 1.99]}, "by_charge": {"+2": {"no_atom_moved_in_this_functional": true, "nearest_atoms_Å": {"O": [1.43, 1.43, 1.45, 1.45]}, "guest_off_its_site_Å": 0.03, "largest_move_of_a_host_atom_Å": 0.56, "the_cell's_moment_μB": 0, "highest_filled_orbital": {"eV": -0.1, "percent_on_the_guest": 0}, "lowest_empty_orbital": {"eV": 3.25, "percent_on_the_guest": 1}}, "0": {"nearest_atoms_Å": {"O": [1.3, 1.33], "Zn": [2.05], "Mg": [2.71]}, "guest_off_its_site_Å": 1.34, "largest_move_of_a_host_atom_Å": 0.84, "the_cell's_moment_μB": 0, "highest_filled_orbital": {"eV": 0.81, "percent_on_the_guest": 14}, "lowest_empty_orbital": {"eV": 3.55, "percent_on_the_guest": 2}}}}, "HSE06": {"moments_and_shares": "Hirshfeld's and Voronoi's, in our DFT code", "nearest_atoms_of_the_replaced_atom_Å": {"O": [1.97, 1.98, 1.98, 1.99]}, "by_charge": {"+2": {"is_settled": false, "nearest_atoms_Å": {"O": [1.42, 1.42, 1.44, 1.44]}, "guest_off_its_site_Å": 0.03, "largest_move_of_a_host_atom_Å": 0.57, "the_cell's_moment_μB": 0, "highest_filled_orbital": {"eV": -0.09, "percent_on_the_guest": 0}, "lowest_empty_orbital": {"eV": 4.5, "percent_on_the_guest": 0}}, "0": {"is_settled": false, "nearest_atoms_Å": {"O": [1.28, 1.31], "Zn": [2.07], "Mg": [2.71]}, "guest_off_its_site_Å": 1.35, "largest_move_of_a_host_atom_Å": 0.87, "the_cell's_moment_μB": 0, "highest_filled_orbital": {"eV": 1.1, "percent_on_the_guest": 25}, "lowest_empty_orbital": {"eV": 4.76, "percent_on_the_guest": 1}}}}, "DD-RSH-CAM": {"moments_and_shares": "Hirshfeld's and Voronoi's, in our DFT code", "nearest_atoms_of_the_replaced_atom_Å": {"O": [1.98, 1.98, 1.98, 1.99]}, "by_charge": {"+2": {"is_settled": false, "nearest_atoms_Å": {"O": [1.41, 1.41, 1.42, 1.43]}, "guest_off_its_site_Å": 0.04, "largest_move_of_a_host_atom_Å": 0.58, "the_cell's_moment_μB": 0, "highest_filled_orbital": {"eV": -0.12, "percent_on_the_guest": 0}, "lowest_empty_orbital": {"eV": 6.38, "percent_on_the_guest": 0}}, "0": {"is_settled": false, "nearest_atoms_Å": {"O": [1.27, 1.28], "Zn": [2.08], "Mg": [2.73]}, "guest_off_its_site_Å": 1.43, "largest_move_of_a_host_atom_Å": 1.01, "the_cell's_moment_μB": 0, "highest_filled_orbital": {"eV": 1.47, "percent_on_the_guest": 31}, "lowest_empty_orbital": {"eV": 6.62, "percent_on_the_guest": 1}}}}}, "structure": {"host": {"relaxed_in": "r²SCAN", "relaxed_by": "our DFT code", "cell": {"a": 3.265, "b": 5.614, "c": 5.153}, "sites": [["Mg", "2a", 0, 0.1706, 0], ["Zn", "2b", 0.5, 0.333, 0.5002], ["O", "2a", 0, 0.1638, 0.6163], ["O", "2b", 0.5, 0.3324, 0.1146]], "starting_structure": "an ordered model of a disordered alloy, made by putting other elements into a structure from the Materials Project or the Crystallography Open Database and relaxing it with the learned potential PET-OMat"}, "defect_in_r²SCAN": {"supercell_vectors_Å": [[-6.529, 5.614, 5.153], [-6.529, 5.614, -5.153], [-6.529, -5.614, 5.153]], "the_16_nearest_atoms_from_the_guest_by_charge_Å": {"+2": [["O", -1.16, -0.69, 0.47], ["O", 1.17, -0.68, 0.48], ["O", 0.01, 1.38, 0.44], ["O", 0.0, -0.01, -1.45], ["Mg", -1.63, -0.87, -2.44], ["Mg", 1.64, -0.87, -2.44], ["Mg", -1.58, -0.82, 2.56], ["Mg", 1.59, -0.82, 2.56], ["Mg", -1.63, 2.7, 0.03], ["Mg", 1.64, 2.7, 0.03], ["Zn", 0.0, 1.95, -2.51], ["Mg", -1.55, -2.79, 0.02], ["Mg", 1.56, -2.79, 0.03], ["Zn", 0.0, 1.85, 2.69], ["O", 0.0, 0.01, 3.27], ["Zn", -3.41, 0.12, -0.03]], "0": [["O", -0.32, -1.12, 0.57], ["O", -0.73, 1.09, 0.24], ["Zn", 1.97, 0.01, -0.56], ["Mg", 0.53, 2.62, -0.42], ["O", 2.15, 1.82, 0.22], ["Mg", 0.24, -1.1, 2.61], ["Mg", 0.25, -2.94, -0.34], ["O", -1.22, -0.14, -2.78], ["Zn", -1.24, 1.63, 2.47], ["O", 2.06, -0.16, -2.53], ["Mg", 0.41, -1.06, -3.07], ["O", -1.39, -0.18, 3.02], ["O", 1.96, -0.19, 2.76], ["O", -3.16, -1.21, 0.26], ["Zn", 2.05, 1.7, 2.18], ["O", 0.39, 2.68, -2.37]]}}}, "notes": {"on all the methods": ["Charges from +2 to 0 were calculated, in a supercell of 64 atoms whose images lie 10.0 Å apart. There, at one mean-value k-point, away from Γ, VASP relaxed 40 defect structures with PBEsol, and then, with r²SCAN, the best at each charge that the defect held. A relaxation stops, often at its first step in the second functional, once it is predicted to gain under 4 meV more in the first or 8 meV in the second (16 after its first step), and that gain is counted. One that runs out of steps may have up to 50 meV left. The size correction (after Kumagai and Oba) uses a static permittivity of 6.5 to 7.7 by axis. Of the structures in PBEsol, 24 began from random distortions, at charges of +2 and 0, and one of these came to no usable end. Where PBEsol left other forms near the best there, the lowest few were relaxed in r²SCAN too. Last, one in PBEsol began from the best structure of a nearby charge. That stage, with its finds carried to nearby charges, lowered the first supercell's own state by 0.12 eV at 0. Since the first supercell's size can decide between close structures, one more of them, at a charge of 0, was relaxed in r²SCAN in a larger one too. No clearly lower state came of that.", "No run was made at a negative charge, since the search stops where PBEsol shows no level of the defect's own for more electrons, so such a state isn't ruled out.", "Only the nearest neighbours are listed, so longer bonds may be left out.", "Every value leaves out spin–orbit coupling, which in r²SCAN hardly changes the host's gap.", "The host was relaxed with its symmetry kept. On a coarser k-mesh that both codes took, VASP's gap with the supercell's PAW files differs from our DFT code's in HSE06 by −0.040 eV (−1.0%), and in DD-RSH-CAM by −0.059 eV (−1.0%). The conduction-band bottom is set by our DFT code's gap, so depths below it from VASP's cells would change by as much against VASP's own.", "DD-RSH-CAM's share of exact exchange comes from the electronic permittivity in r²SCAN, and wasn't made self-consistent. Fitted to the screening in the random-phase approximation on r²SCAN's bands, its inverse range is 1.39 Å⁻¹.", "The search can still miss a lower structure. In 91 settled defects of a random sample, twelve further random starting structures at each charge that they held lowered the least energy at some Fermi level by over 0.1 eV in 11, in r²SCAN's first supercell. The median of those falls was 0.4 eV (17% of the gap), and the largest 1.9 eV. Counting unstable charges too, 27 of 424 states fell by over 0.1 eV. This record's values include no such further random structures.", "At a charge of 0, the stage with random starts replaced the search's earlier state, for a gain of under 0.5 eV. That earlier state may not have gone on to any larger supercell or hybrid, where it could be the lower. ", "To scale any error here, 0.1 eV is 2.6% of this crystal's gap in HSE06. The tests and other runs of ours that the methods' notes cite mostly used earlier builds of the programs."], "on r²SCAN": ["Aligned by the mean electrostatic potential, HSE06's valence-band top lies 0.92 eV below r²SCAN's, and its conduction-band bottom 0.29 eV above r²SCAN's, whose gap is 2.66 eV with the supercell's settings. Unless it is said below, a deep level stays put while those edges move, so its depth changes by that edge's shift.", "With r²SCAN, VASP also relaxed the states that are stable or nearly so in a larger supercell, of 160 atoms whose images lie 13.1 Å apart, and corrected them likewise. That changed their energies by +0.06 eV at +2 and +0.16 eV at 0. The results include those changes, while the structures are the first cell's. Any other charge takes the change of the nearest one that was repeated. Counting from the valence-band top, the first cell alone gave (+2/0) unsettled at 3.28 eV.", "The level (+2/0) is where those two charges cross, but the charge +1 may be stable between them, since no state was found that holds its electron, but with a calculated band mass of 0.3 free-electron masses that would be bound too tightly for a hydrogen-like model. The charge of 0 may not be stable at all, since the state at a charge of +1 may lie lower.", "At a charge of +2, it has 4 O at 1.44 Å, where Zn had 4 O at 1.98 Å. At a charge of 0, it has 2 O at 1.30 to 1.33 Å, where Zn had 4 O at 1.98 Å (of which 2 O are now 3.04 to 3.39 Å away), and lies 1.3 Å off the site, and 2 O atoms have moved 0.8 Å off their sites.", "These energies put the crystal 51 meV per atom above its competing phases of other formulas, so it is taken as level with them, which narrows the chemical potentials' range or fixes them.", "These further numbers aren't settled. With a calculated band mass of 0.3 free-electron masses, a hydrogen-like model would bind the electron at a charge of +1 by roughly 0.34 eV, though it doesn't hold for so tight an orbit.", "O₂ is taken as no richer than at 1000 K and 1 bar, and all else is at 0 K. With the Fermi level less than 0.75 eV above the valence-band top its energy is below zero, so it would form until it had pushed the Fermi level back. No growth is in equilibrium with so unstable a crystal. ", "HSE06 often makes so wide a gap too narrow, by a few tenths of an eV or, in the widest, by over 2 eV, so levels may lie further from one edge or both than is given, and one just inside the true gap may be missed. The edges' error also passes into the formation energies of charged states, and of those with a shallow or localised carrier.", "The chemical potentials rest on energies at 0 K in r²SCAN, by our DFT code, of the elements, the host and any competing phases, each relaxed within its symmetry and searched for lower magnetic states in small cells. Those phases were picked from lists of known and predicted crystals by earlier calculations and learned potentials' estimates, so one may have been missed. Unmeasured cells that seem to be only the host with a little of the guest weren't counted."], "on HSE06": ["Our DFT code then relaxed the perfect cell and three of the defect's structures in HSE06, on the same lattice. The perfect cell's atoms moved by up to 0.01 Å, which gained 0.01 eV, and the defect's structures were given the same moves beforehand. The valence-band top and the gap of 3.87 eV are HSE06's by our DFT code for the crystal's own cell, whose atoms were relaxed likewise, but on a k-mesh and with its symmetry kept. That hardly changed the gap.", "At each structure's end our DFT code searched for a lower electronic state, with the net spin free. The atoms were held in that search, so it can miss a state that is lower only once they have moved. For the states that count it found none more than 0.03 eV lower.", "At a charge of 0 the defect was also relaxed from the structure and spin that it has in DD-RSH-CAM, which gave no clearly lower state that it holds tightly.", "With r²SCAN, VASP also relaxed the states that are stable or nearly so in a larger supercell, of 160 atoms whose images lie 13.1 Å apart, and corrected them likewise. That changed their energies by +0.06 eV at +2 and +0.16 eV at 0. HSE06 wasn't run in that cell, and its energies at those charges are given the same changes. Any other charge takes the change of the nearest one that was repeated.", "As the Fermi level rises through the gap, the defect's charge seems to go from +2 to 0. (+2/0) isn't settled: at a charge of +1, no state was found that holds its electron, but with a calculated band mass of 0.3 free-electron masses that would be bound too tightly for a hydrogen-like model. Whatever that state's energy, the charges +2 and 0 cross 3.49 eV above the valence-band top and 0.38 eV below the conduction-band bottom. The charge of 0 may not be stable at all, since the state at a charge of +1 may lie lower. No negative state was found to be stable in the gap.", "Counting from the valence-band top, the study from r²SCAN's energies, in the same gap, has (+2/0) unsettled at 3.33 eV.", "At a charge of +2, it has 4 O at 1.43 Å, where Zn had 4 O at 1.98 Å. At a charge of 0, it has 2 O at 1.28 to 1.31 Å, where Zn had 4 O at 1.98 Å (of which 2 O are now 3.09 to 3.41 Å away), and lies 1.4 Å off the site, and 2 O atoms have moved 0.8 to 0.9 Å off their sites.", "The defect's own relaxation in HSE06 gained 0.02 eV at +2 and 0.04 eV at 0.", "HSE06 often makes so wide a gap too narrow, by a few tenths of an eV or, in the widest, by over 2 eV, so levels may lie further from one edge or both than is given, and one just inside the true gap may be missed."], "on DD-RSH-CAM": ["Our DFT code then relaxed the perfect cell and three of the defect's structures in DD-RSH-CAM, on the same lattice. The perfect cell's atoms moved by up to 0.01 Å, which gained 0.01 eV, and the defect's structures were given the same moves beforehand. The valence-band top and the gap of 5.73 eV are DD-RSH-CAM's by our DFT code for the crystal's own cell, whose atoms were relaxed likewise, but on a k-mesh and with its symmetry kept. That widened the gap by 0.01 eV. DD-RSH-CAM's share of exact exchange falls from 100% at short range to 30% at long range, which is the inverse of the crystal's electronic permittivity, and is half way between at 0.3 Å.", "At each structure's end our DFT code searched for a lower electronic state, with the net spin free. The atoms were held in that search, so it can miss a state that is lower only once they have moved. For the states that count it found none more than 0.03 eV lower.", "At a charge of 0 the defect was also relaxed from the structure and spin that it has in HSE06, which gave no clearly lower state that it holds tightly.", "With r²SCAN, VASP also relaxed the states that are stable or nearly so in a larger supercell, of 160 atoms whose images lie 13.1 Å apart, and corrected them likewise. That changed their energies by +0.06 eV at +2 and +0.16 eV at 0. DD-RSH-CAM wasn't run in that cell, and its energies at those charges are given the same changes. Any other charge takes the change of the nearest one that was repeated.", "As the Fermi level rises through the gap, the defect's charge seems to go from +2 to 0. (+2/0) isn't settled: at a charge of +1, no state was found that holds its electron, but with a calculated band mass of 0.3 free-electron masses that would be bound too tightly for a hydrogen-like model. Whatever that state's energy, the charges +2 and 0 cross 4.73 eV above the valence-band top and 1.00 eV below the conduction-band bottom. The charge of 0 may not be stable at all, since the state at a charge of +1 may lie lower. No negative state was found to be stable in the gap.", "Counting from the valence-band top, the study from r²SCAN's energies, in HSE06's gap of 3.9 eV, has (+2/0) unsettled at 3.33 eV.", "At a charge of +2, it has 4 O at 1.42 Å, where Zn had 4 O at 1.98 Å. At a charge of 0, it has 2 O at 1.27 Å, where Zn had 4 O at 1.98 Å (of which 2 O are now 3.27 to 3.48 Å away), and lies 1.4 Å off the site, and one O atom has moved 1.0 Å off its site.", "The defect's own relaxation in DD-RSH-CAM gained 0.10 eV at +2 and 0.22 eV at 0.", "In our tests on oxides of Zn, Cd or main-group metals, DD-RSH-CAM's gap was usually wider than the measured one, in nine of them by 0.7 eV on average. So this gap may be too wide, and levels may lie nearer one edge or both than is given."]}, "run_times": ["HSE06 single point, with a search for lower states, in our DFT code (64 atoms): 159 s on 8 vCPUs (AMD EPYC).", "HSE06 relaxation, with a search for lower states, in our DFT code, 4 runs (64 atoms): 133 to 734 s each on 8 vCPUs (AMD EPYC, Intel Xeon).", "HSE06 band edges of the host in our DFT code (8 atoms): 12 s on 16 vCPUs (AMD EPYC).", "HSE06 relaxation of the host's own cell in our DFT code (8 atoms): 16 s on 8 vCPUs (AMD EPYC).", "HSE06 band edges of the host in our DFT code (8 atoms): 24 s on 8 vCPUs (AMD EPYC).", "DD-RSH-CAM single point, with a search for lower states, in our DFT code (64 atoms): 240 s on 8 vCPUs (AMD EPYC).", "DD-RSH-CAM relaxation, with a search for lower states, in our DFT code, 4 runs (64 atoms): 191 to 1,279 s each on 8 vCPUs (AMD EPYC, Intel Xeon).", "DD-RSH-CAM band edges of the host in our DFT code (8 atoms): 14 s on 16 vCPUs (AMD EPYC).", "DD-RSH-CAM relaxation of the host's own cell in our DFT code (8 atoms): 81 s on 8 vCPUs (Intel Xeon).", "DD-RSH-CAM band edges of the host in our DFT code (8 atoms): 54 s on 8 vCPUs (Intel Xeon).", "HSE06 single point of a reference in our DFT code, 2 runs (2 to 4 atoms): 24 to 28 s each on 8 vCPUs (AMD EPYC).", "r²SCAN single point, with a search for lower states, in our DFT code, 3 runs (64 atoms): 29 to 130 s each on 8 vCPUs (AMD EPYC, Intel Xeon).", "r²SCAN single point of a reference in our DFT code, 2 runs (2 to 4 atoms): 4 to 6 s each on 8 vCPUs (AMD EPYC)."]}